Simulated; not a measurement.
{"case": "P in place of Si at the interface of ZrSi₂(010) on Si(001)", "method": "The results below are calculated by density functional theory, and not measured. Each follows the name of its functional. The learned potential PET-MAD relaxed 237 starting structures. From its lowest, undistorted sites and displacements of the best, r²SCAN in our DFT code (PAW, 500 eV, Gaussian smearing of 0.1 eV) relaxed 22 to 0.02 eV/Å on a shifted 3×3 k-mesh, and gave the listed sites' values on 6×6. The slab has a dipole correction. Its two ends are held, at the distance that PET-MAD's relaxation or else the clean cell gave, unless r²SCAN's stress across it was over 0.3 GPa and so reset that. HSE06, also in our DFT code, ran on the whole cell at r²SCAN's structures. Its value is its difference from r²SCAN on 4×4, added to r²SCAN's. Taking that on 3×3 instead moves the energies and shifts that are given by up to 0.01 eV. For 2 of HSE06's sites our DFT code warned that a state with a gap or unpaired electrons might lie lower, which wasn't pursued. Band edges are the bulk crystal's in the same functional, placed in the cell by the potential at its atoms. For the lower density, only each region's lowest site, and any undistorted rival of a distorted one, were relaxed again by r²SCAN in a wider cell, with spin where they had it and values on 2×2. The meshes leave a change of under about 0.03 eV between the densities unresolved. A site has spin only where a moment is given. Nothing has spin–orbit coupling.", "check_against_measurements": "This method failed its check against measurements: r²SCAN missed 14 segregation and partition energies at silicides and germanides by 0.46 eV (root mean square), against 0.28 eV for guessing zero, though nearly all of those rest on one study each and about half weren't at equilibrium. Its shifts at the lowest site missed 22 measured changes in the effective barrier, mostly at unknown densities of dopant, by 0.26 eV, against 0.29 eV for guessing no change, and had the right sign for only 11 of the 15 that were 0.1 eV or more. No measurement tested the segregation energy from the semiconductor's interior, which site is lowest, the barriers themselves, or any value in HSE06 or at the lower density.", "numerical_checks": "In 24 cases at contacts, r²SCAN single points in VASP came within 0.08 eV of our DFT code's for one segregation energy each and any shift, and a finer k-mesh moved those by up to 0.04 eV. A longer search found no lower site for that energy but for a form of Se in Si that only a dense sheet can take. A slab thinner by a fifth moved four dopants' energies at one contact by up to 0.07 eV from the semiconductor's interior and 0.13 eV from the metal's.", "limits": "This is one ordered interface at 0 K, with one dopant atom in each cell. It has no steps, dislocations, vacancies, clusters or second phases, which can dominate a real sample, and nothing tests whether so much of the dopant would dissolve.", "interface": "Calculated figures here are r²SCAN's, unless another method is named. ZrSi₂ (C49, space group Cmcm, with a = 3.69, b = 14.86 and c = 3.67 Å before straining) is laid with its (010) face on Si(001), and its [1 0 0] direction along the semiconductor's [1 1 0]. The semiconductor has r²SCAN's own lattice, and the contact is strained to fit it, by +4.4% along that direction and +5.0% across it. That leaves it under a mean tension of 7.8 GPa, which a relaxed film lacks. That stress lowers a dopant's energy inside the contact by about 0.24 eV for each 5 Å³ that it adds, and does the opposite for one that shrinks the crystal. This orientation was picked because it fits a small cell, and needn't be the one in which a real film grows. The Si ends in a plane of 4 Si, with 2 bonds between those atoms. The next plane has 4 Zr, and the one over it 4 Si. The bonds from the semiconductor to the contact, up to 1.2 times the sum of the covalent radii, are 12 Si–Zr of 2.77 to 3.00 Å. The slab has 30 Å of the semiconductor under 15 Å of the contact. The contact's far face is held on the strained crystal's sites, and is bare. Hydrogen closes every bond of the semiconductor's far face. The learned potential PET-MAD searched over where each crystal ends and how the two lie, with single atoms of Zr and Si added or removed, and r²SCAN relaxed 10 of its lowest structures. The lowest of those was taken. Short anneals with that potential then found no lower arrangement of the same atoms. The search may have missed a lower structure, and kept only abrupt ones, so any mixing or further reaction of the two crystals is left out. The structure wasn't compared with a measured one.", "definitions": "The segregation energy is that of the cell with P on the lowest site found at the interface, less that with it on the lowest found in one side's interior, both in place of Si. It is negative where the dopant prefers the interface, which reaches from about 3.8 Å under the boundary to 4.7 Å over it. The boundary is the height at which Si, below, meets ZrSi₂. The energies in sites count from that lowest site at the interface. Every cell is neutral and has one dopant, so in an interior too the dopants form a sheet. Its carriers can pass to the other side, 1 to 2 nm away, so that reference isn't a bulk crystal's at a set Fermi level. The shift is the doped cell's barrier for electrons less the clean cell's, from the electrostatic potential at the deep atoms of each side, so that it includes any band bending in the first 1 to 2 nm. The barrier for holes changes by as much the other way. A barrier lies between the Fermi level and a band edge of bulk Si, and is negative where the Fermi level is in that band. P was also tried in place of Zr or as an interstitial, with DFT only where the potential put that near the lowest. Sites that replace different atoms are compared at the chemical potentials that the crystals Si and ZrSi₂ set.", "warnings": ["In r²SCAN the fit leaves ZrSi₂ under a mean tension of 7.8 GPa, which can move a misfitting dopant's energy there by tenths of an eV from a relaxed film's.", "Some of these results are doubtful; see the notes after them."], "dopant_density_in_1e14_per_cm2": 1.69, "segregation_energy_eV": {"from the interior of Si": {"r2SCAN": -0.63, "HSE06": -0.71}, "from the interior of ZrSi₂": {"r2SCAN": 0.03, "HSE06": 0.0}}, "electron_barrier_shift_eV": {"r2SCAN": -0.05, "HSE06": -0.05}, "lowest_site_at_the_interface": {"relaxed_in": "r2SCAN", "place": "the third atomic layer of ZrSi₂", "sort": "in place of Si", "height_over_the_boundary_A": 2.8, "neighbours": "2 Si at 2.51 to 2.60 Å and 6 Zr at 2.74 to 2.88 Å", "replaces_atom": 96}, "partition_energy_eV": {"inside ZrSi₂ less inside Si": {"r2SCAN": -0.66, "HSE06": -0.71}}, "barriers_eV": {"r2SCAN": {"clean": {"for electrons": 0.24, "for holes": 0.54}, "doped": {"for electrons": 0.19, "for holes": 0.59}}, "HSE06": {"clean": {"for electrons": 0.38, "for holes": 0.77}, "doped": {"for electrons": 0.33, "for holes": 0.82}}}, "at_a_lower_density_in_r2SCAN": {"dopant_density_in_1e14_per_cm2": 0.42, "segregation_energy_eV": {"from the interior of Si": -0.61, "from the interior of ZrSi₂": -0.04}, "electron_barrier_shift_eV": -0.01, "neighbours_at_the_interface": "2 Si at 2.53 to 2.72 Å and 6 Zr at 2.74 to 2.86 Å"}, "sites": [{"relaxed_in": "r2SCAN", "place": "the interior of Si", "sort": "in place of Si", "height_over_the_boundary_A": -15.8, "neighbours": "4 Si at 2.36 Å", "replaces_atom": 44, "counts_as_the_interface": false, "energy_eV": {"r2SCAN": 0.63, "HSE06": 0.71}, "raises_the_upper_ends_levels_against_the_lowers_by_eV": {"r2SCAN": 0.31}}, {"relaxed_in": "r2SCAN", "place": "the seventh atomic layer of Si", "sort": "in place of Si", "height_over_the_boundary_A": -9.0, "neighbours": "4 Si at 2.36 Å", "replaces_atom": 49, "counts_as_the_interface": false, "energy_eV": {"r2SCAN": 0.59}, "raises_the_upper_ends_levels_against_the_lowers_by_eV": {"r2SCAN": 0.27}}, {"relaxed_in": "r2SCAN", "place": "the third atomic layer of Si", "sort": "in place of Si", "height_over_the_boundary_A": -3.6, "neighbours": "4 Si at 2.32 to 2.36 Å", "replaces_atom": 86, "counts_as_the_interface": true, "energy_eV": {"r2SCAN": 0.43, "HSE06": 0.42}, "electron_barrier_shift_eV": {"r2SCAN": -0.28, "HSE06": -0.41}}, {"relaxed_in": "r2SCAN", "place": "the second atomic layer of Si", "sort": "in place of Si", "height_over_the_boundary_A": -2.2, "neighbours": "4 Si at 2.35 to 2.39 Å and 1 Zr at 2.92 Å", "replaces_atom": 87, "counts_as_the_interface": true, "energy_eV": {"r2SCAN": 0.38}, "electron_barrier_shift_eV": {"r2SCAN": -0.25}}, {"relaxed_in": "r2SCAN", "place": "the first atomic layer of Si", "sort": "in place of Si", "height_over_the_boundary_A": -1.1, "neighbours": "3 Si at 2.28 to 2.33 Å and 2 Zr at 2.75 Å", "replaces_atom": 88, "counts_as_the_interface": true, "energy_eV": {"r2SCAN": 0.02, "HSE06": 0.03}, "electron_barrier_shift_eV": {"r2SCAN": -0.1, "HSE06": -0.12}}, {"relaxed_in": "r2SCAN", "place": "the second atomic layer of ZrSi₂", "sort": "in place of Si", "height_over_the_boundary_A": 0.5, "neighbours": "4 Zr at 2.64 Å", "replaces_atom": 94, "moved_off_that_site_A": 0.7, "counts_as_the_interface": true, "energy_eV": {"r2SCAN": 0.08}, "electron_barrier_shift_eV": {"r2SCAN": -0.06}}, {"relaxed_in": "r2SCAN", "place": "the third atomic layer of ZrSi₂", "sort": "in place of Si", "height_over_the_boundary_A": 2.8, "neighbours": "2 Si at 2.51 to 2.60 Å and 6 Zr at 2.74 to 2.88 Å", "replaces_atom": 96, "counts_as_the_interface": true, "energy_eV": {"r2SCAN": 0.0, "HSE06": 0.0}, "electron_barrier_shift_eV": {"r2SCAN": -0.05, "HSE06": -0.05}}, {"relaxed_in": "r2SCAN", "place": "the interior of ZrSi₂", "sort": "in place of Si", "height_over_the_boundary_A": 5.7, "neighbours": "4 Si at 2.78 Å and 4 Zr at 2.79 to 2.81 Å", "replaces_atom": 102, "counts_as_the_interface": false, "energy_eV": {"r2SCAN": -0.03, "HSE06": 0.0}}, {"relaxed_in": "r2SCAN", "place": "the interior of ZrSi₂", "sort": "in place of Si", "height_over_the_boundary_A": 5.8, "neighbours": "4 Si at 2.78 Å and 4 Zr at 2.79 to 2.80 Å", "replaces_atom": 97, "counts_as_the_interface": false, "energy_eV": {"r2SCAN": 0.04}}], "change_in_an_electrons_potential_energy": {"about": "In r²SCAN, with the dopant on that lowest site: the median over the other atoms in slices of 4 Å, against the deep atoms of Si.", "height_over_the_boundary_A": [-29, -26, -23, -19, -14, -10, -6, -2, 2, 6, 10, 14], "eV": [0.0, 0.0, 0.0, 0.0, 0.0, 0.0, 0.0, 0.0, -0.01, 0.04, 0.05, 0.05]}, "structures": {"about": "Cartesian positions in Å, both relaxed in r²SCAN. The doped one has the lowest site at the interface, and began from PET-MAD's relaxed structure. Atoms count from 1.", "cell": [[7.6993, 0.0, 0.0], [0.0, 7.6993, 0.0], [0.0, 0.0, 60.8054]], "boundary_z": 38.57, "held_atoms": [1, 2, 9, 10, 17, 18, 25, 26, 33, 34, 35, 36, 37, 38, 39, 40, 128, 129, 136, 137, 144, 145, 152, 153], "clean": ["Si 1.608 5.773 7.873", "Si 1.956 7.698 9.158", "Si 3.877 3.849 10.517", "Si 3.840 5.773 11.877", "Si 5.765 1.923 13.238", "Si 5.768 3.848 14.598", "Si 7.693 7.697 15.959", "Si 7.693 1.923 17.320", "Si 1.609 1.923 7.872", "Si 1.956 3.848 9.158", "Si 3.877 7.698 10.517", "Si 3.840 1.924 11.877", "Si 5.765 5.773 13.238", "Si 5.768 7.697 14.598", "Si 7.693 3.848 15.959", "Si 7.693 5.772 17.321", "Si 5.459 5.773 7.872", "Si 5.806 7.698 9.158", "Si 0.027 3.849 10.517", "Si 7.690 5.773 11.877", "Si 1.916 1.923 13.238", "Si 1.918 3.848 14.598", "Si 3.843 7.697 15.959", "Si 3.843 1.923 17.321", "Si 5.458 1.924 7.873", "Si 5.806 3.848 9.158", "Si 0.027 7.698 10.517", "Si 7.690 1.924 11.877", "Si 1.916 5.773 13.238", "Si 1.918 7.697 14.598", "Si 3.843 3.847 15.959", "Si 3.843 5.772 17.320", "H 0.135 5.773 7.671", "H 2.174 5.774 6.500", "H 2.177 1.924 6.500", "H 0.136 1.924 7.668", "H 6.028 5.773 6.500", "H 3.986 5.773 7.667", "H 3.985 1.924 7.669", "H 6.026 1.924 6.500", "Si 1.919 5.772 18.682", "Si 1.919 7.697 20.043", "Si 3.844 3.847 21.404", "Si 3.844 5.772 22.765", "Si 5.770 1.922 24.127", "Si 5.769 3.847 25.488", "Si 7.693 7.694 26.850", "Si 7.693 1.922 28.205", "Si 1.926 5.772 29.571", "Si 1.919 7.696 30.932", "Si 3.844 3.822 32.292", "Si 1.918 1.923 18.682", "Si 1.919 3.847 20.043", "Si 3.844 7.697 21.404", "Si 3.844 1.923 22.767", "Si 5.768 5.772 24.127", "Si 5.769 7.697 25.488", "Si 7.693 3.850 26.849", "Si 7.693 5.772 28.217", "Si 1.912 1.922 29.572", "Si 1.919 3.847 30.932", "Si 3.844 0.021 32.293", "Si 5.768 5.772 18.682", "Si 5.768 7.697 20.043", "Si 7.693 3.848 21.404", "Si 7.693 5.772 22.767", "Si 1.918 1.922 24.127", "Si 1.919 3.847 25.488", "Si 3.844 7.700 26.849", "Si 3.844 1.922 28.217", "Si 5.762 5.772 29.572", "Si 5.769 7.696 30.932", "Si 7.694 3.871 32.293", "Si 5.768 1.923 18.682", "Si 5.768 3.848 20.043", "Si 7.693 7.697 21.404", "Si 7.693 1.923 22.765", "Si 1.920 5.772 24.127", "Si 1.919 7.697 25.488", "Si 3.844 3.844 26.850", "Si 3.844 5.772 28.205", "Si 5.776 1.922 29.571", "Si 5.769 3.847 30.932", "Si 7.694 7.672 32.292", "Si 3.846 5.771 33.603", "Si 5.832 1.922 35.013", "Si 5.769 3.846 36.374", "Si 7.694 6.934 37.531", "Si 3.845 1.922 33.701", "Si 5.709 5.771 35.013", "Si 5.768 7.696 36.374", "Si 7.694 4.610 37.532", "Zr 1.920 3.845 39.361", "Si 7.693 1.921 39.808", "Zr 7.693 7.694 42.232", "Si 1.890 1.920 41.453", "Si 7.692 1.920 44.322", "Si 1.919 7.695 44.311", "Zr 1.919 7.695 39.361", "Zr 7.693 3.845 42.232", "Si 1.948 5.770 41.453", "Si 7.692 5.770 44.314", "Si 1.918 3.845 44.311", "Si 7.694 5.770 39.954", "Si 7.695 1.922 33.603", "Si 1.982 5.771 35.013", "Si 1.919 7.696 36.374", "Si 3.844 3.084 37.531", "Si 7.695 5.771 33.701", "Si 1.859 1.922 35.013", "Si 1.919 3.847 36.374", "Si 3.844 0.760 37.532", "Zr 5.769 7.695 39.361", "Si 3.844 5.770 39.808", "Zr 3.843 3.845 42.232", "Si 5.739 5.770 41.453", "Si 3.843 5.770 44.322", "Si 5.768 3.846 44.311", "Zr 5.769 3.845 39.361", "Zr 3.843 7.695 42.232", "Si 5.797 1.920 41.453", "Si 3.843 1.920 44.314", "Si 5.768 7.695 44.311", "Si 3.844 1.920 39.954", "Zr 5.767 1.920 46.422", "Si 3.842 7.695 47.153", "Zr 3.842 5.769 49.407", "Zr 5.765 7.694 53.574", "Si 3.841 5.769 54.305", "Si 5.767 7.694 48.698", "Si 3.841 7.695 51.519", "Si 5.766 5.769 51.524", "Zr 5.768 5.770 46.422", "Si 3.842 3.845 47.153", "Zr 3.842 1.920 49.408", "Zr 5.765 3.844 53.574", "Si 3.841 1.919 54.305", "Si 5.767 3.844 48.699", "Si 3.841 3.843 51.519", "Si 5.768 1.919 51.524", "Zr 1.918 1.920 46.422", "Si 7.692 7.694 47.153", "Zr 7.692 5.769 49.408", "Zr 1.916 7.694 53.574", "Si 7.690 5.769 54.305", "Si 1.917 7.694 48.699", "Si 7.690 7.693 51.519", "Si 1.918 5.769 51.524", "Zr 1.917 5.770 46.422", "Si 7.692 3.845 47.153", "Zr 7.692 1.920 49.407", "Zr 1.916 3.844 53.574", "Si 7.690 1.919 54.305", "Si 1.917 3.844 48.698", "Si 7.690 3.845 51.519", "Si 1.916 1.919 51.524"], "doped": ["Si 1.608 5.773 7.849", "Si 1.956 7.698 9.134", "Si 3.877 3.848 10.494", "Si 3.841 5.773 11.855", "Si 5.766 1.923 13.216", "Si 5.769 3.848 14.578", "Si 7.694 7.697 15.940", "Si 7.694 1.922 17.302", "Si 1.609 1.923 7.849", "Si 1.956 3.848 9.134", "Si 3.877 7.698 10.494", "Si 3.841 1.923 11.855", "Si 5.766 5.772 13.216", "Si 5.769 7.697 14.578", "Si 7.694 3.847 15.940", "Si 7.694 5.772 17.302", "Si 5.459 5.773 7.848", "Si 5.806 7.698 9.134", "Si 0.027 3.848 10.494", "Si 7.691 5.773 11.855", "Si 1.916 1.923 13.216", "Si 1.919 3.848 14.578", "Si 3.844 7.697 15.940", "Si 3.845 1.922 17.302", "Si 5.458 1.924 7.849", "Si 5.806 3.848 9.134", "Si 0.027 7.698 10.494", "Si 7.691 1.923 11.855", "Si 1.916 5.772 13.216", "Si 1.919 7.697 14.578", "Si 3.844 3.847 15.940", "Si 3.844 5.772 17.302", "H 0.135 5.773 7.647", "H 2.174 5.774 6.476", "H 2.177 1.924 6.476", "H 0.136 1.924 7.644", "H 6.028 5.773 6.476", "H 3.986 5.773 7.643", "H 3.985 1.924 7.645", "H 6.026 1.924 6.476", "Si 1.920 5.772 18.664", "Si 1.920 7.696 20.026", "Si 3.845 3.846 21.389", "Si 3.846 5.772 22.750", "Si 5.772 1.922 24.113", "Si 5.772 3.847 25.475", "Si 7.696 7.694 26.838", "Si 7.697 1.922 28.194", "Si 1.931 5.771 29.560", "Si 1.925 7.696 30.921", "Si 3.847 3.822 32.286", "Si 1.920 1.922 18.664", "Si 1.920 3.847 20.026", "Si 3.845 7.697 21.389", "Si 3.846 1.922 22.752", "Si 5.770 5.772 24.113", "Si 5.772 7.697 25.475", "Si 7.696 3.850 26.838", "Si 7.697 5.772 28.206", "Si 1.916 1.922 29.560", "Si 1.925 3.847 30.921", "Si 3.847 0.022 32.286", "Si 5.769 5.772 18.664", "Si 5.770 7.696 20.026", "Si 7.695 3.847 21.388", "Si 7.696 5.772 22.752", "Si 1.920 1.922 24.113", "Si 1.922 3.847 25.475", "Si 3.847 7.700 26.836", "Si 3.849 1.922 28.206", "Si 5.763 5.772 29.560", "Si 5.772 7.695 30.924", "Si 7.699 3.874 32.281", "Si 5.770 1.922 18.664", "Si 5.770 3.847 20.026", "Si 7.695 7.696 21.388", "Si 7.695 1.922 22.749", "Si 1.922 5.772 24.113", "Si 1.922 7.697 25.475", "Si 3.847 3.844 26.836", "Si 3.847 5.772 28.191", "Si 5.780 1.922 29.563", "Si 5.772 3.849 30.924", "Si 7.700 7.669 32.281", "Si 3.849 5.772 33.597", "Si 5.840 1.922 35.006", "Si 5.778 3.850 36.366", "Si 7.697 6.936 37.538", "Si 3.848 1.922 33.699", "Si 5.716 5.772 35.003", "Si 5.777 7.693 36.366", "Si 7.697 4.608 37.538", "Zr 1.912 3.808 39.394", "Si 7.632 1.922 39.606", "Zr 7.703 7.728 42.229", "P 1.838 1.922 41.376", "Si 7.683 1.921 44.337", "Si 1.915 7.700 44.321", "Zr 1.912 7.735 39.394", "Zr 7.703 3.815 42.229", "Si 1.948 5.771 41.468", "Si 7.691 5.771 44.304", "Si 1.916 3.843 44.321", "Si 7.696 5.772 39.970", "Si 7.695 1.922 33.584", "Si 1.990 5.772 35.017", "Si 1.916 7.705 36.370", "Si 3.849 3.092 37.517", "Si 7.704 5.772 33.697", "Si 1.853 1.922 35.000", "Si 1.916 3.839 36.370", "Si 3.849 0.753 37.517", "Zr 5.761 7.681 39.362", "Si 3.831 5.772 39.816", "Zr 3.826 3.820 42.229", "Si 5.735 5.771 41.460", "Si 3.844 5.771 44.313", "Si 5.760 3.845 44.304", "Zr 5.761 3.862 39.361", "Zr 3.826 7.723 42.229", "Si 5.811 1.922 41.418", "Si 3.838 1.922 44.327", "Si 5.760 7.698 44.303", "Si 3.865 1.922 39.892", "Zr 5.762 1.921 46.421", "Si 3.840 7.693 47.158", "Zr 3.839 5.770 49.406", "Zr 5.765 7.694 53.574", "Si 3.841 5.769 54.305", "Si 5.763 7.694 48.703", "Si 3.841 7.697 51.520", "Si 5.763 5.769 51.526", "Zr 5.765 5.771 46.414", "Si 3.840 3.848 47.158", "Zr 3.838 1.921 49.407", "Zr 5.765 3.844 53.574", "Si 3.841 1.919 54.305", "Si 5.763 3.847 48.703", "Si 3.841 3.843 51.520", "Si 5.764 1.919 51.526", "Zr 1.913 1.921 46.435", "Si 7.688 7.694 47.159", "Zr 7.689 5.770 49.406", "Zr 1.916 7.694 53.574", "Si 7.690 5.769 54.305", "Si 1.914 7.694 48.705", "Si 7.691 7.696 51.520", "Si 1.915 5.769 51.526", "Zr 1.913 5.771 46.417", "Si 7.688 3.848 47.158", "Zr 7.688 1.921 49.408", "Zr 1.916 3.844 53.574", "Si 7.690 1.919 54.305", "Si 1.914 3.847 48.705", "Si 7.691 3.845 51.520", "Si 1.913 1.919 51.527"]}, "notes_on_the_results": {"warnings": ["On some of the other sites r²SCAN's Fermi level reaches a band edge, which limits their shifts."]}, "run_times": ["r²SCAN relaxation in our DFT code, 23 runs (156 to 157 atoms): 126 to 320 s each on 16 vCPUs (AMD EPYC).", "search of the dopant's sites with the learned potential PET-MAD (156 atoms): 378 s on 16 vCPUs (Intel Xeon).", "r²SCAN single point in our DFT code, 26 runs (2 to 156 atoms): 3 to 426 s each on 16 vCPUs (AMD EPYC, Intel Xeon).", "HSE06 single point in our DFT code, 12 runs (156 atoms): 227 to 464 s each on 32 vCPUs (AMD EPYC).", "r²SCAN relaxation in our DFT code, 4 runs (624 atoms): 578 to 1,297 s each on 60 vCPUs (AMD EPYC, Intel Xeon).", "run in our DFT code that needed a larger machine, 3 runs (624 atoms): 629 to 892 s each on 60 vCPUs (Intel Xeon).", "r²SCAN single point in our DFT code, 3 runs (624 atoms): 408 to 736 s each on 32 vCPUs (AMD EPYC).", "run in our DFT code that needed a larger machine (624 atoms): 919 s on 32 vCPUs (AMD EPYC).", "r²SCAN single point in our DFT code (624 atoms): 840 s on 60 vCPUs (Intel Xeon).", "r²SCAN band edges of a bulk crystal in our DFT code, 2 runs (2 atoms): 5 s each on 16 vCPUs (AMD EPYC).", "HSE06 band edges of a bulk crystal in our DFT code (2 atoms): 7 s on 16 vCPUs (AMD EPYC)."]}